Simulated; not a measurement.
{"formula": "Cu2ZnO4", "space_group": "I4_1/amd", "property": "refractive index and optical absorption", "method": {"name": "r²SCAN by independent particles, moved to HSE06's gap, without excitons, local fields, phonons or spin–orbit coupling", "program": "dft"}, "notes": ["The onsets share the error of HSE06's gap. In our one test on a compound with trivalent Cu, Ag or Au, the mixed-valent AgO, HSE06's gap was a few tenths of an eV narrower than the measured one, though it often overstates other metals' gaps between d levels.", "Coordinates of k are in the reciprocal axes of the conventional cell.", "The remaining notes are on the crystal's structure and ground state.", "The gap of an oxide of Zn, Cd, In or tetravalent Sn in r²SCAN is often half the real one."], "caution": "Some of these results are doubtful; see the notes after them.", "structure": {"origin_choice": 2, "cell": {"a": 5.405, "c": 10.469}, "sites": [["Cu", "8c", 0, 0, 0], ["Zn", "4b", 0, 0.25, 0.375], ["O", "16h", 0, 0.0223, 0.7486]], "relaxed_in": "r²SCAN", "starting_structure": "a calculated one from the Materials Project"}, "values": {"refractive_index_at_long_wavelengths": 2.46, "electronic_permittivity": 6.03, "refractive_index_at_589_nm": 2.74, "refractive_index_at_589_nm_by_polarisation": {"across c": 2.98, "along c": 2.17}, "birefringence_at_long_wavelengths": 0.722, "birefringence_at_589_nm": 0.807, "abbe_number": null, "onset_of_direct_absorption_at_1_per_μm_eV": 2.47, "onset_above_band_gap_eV": 0.2, "onset_of_direct_absorption_at_10_per_μm_eV": 2.82, "direct_absorption_at_589_nm_per_μm": 0, "efficiency_of_an_ideal_solar_cell_0.5_μm_thick_by_direct_absorption_percent": 12.3}, "ground_state": {"method": "r²SCAN", "program": "dft", "energy_above_hull_meV_per_atom": 36, "magnetic_order": "none"}, "notes_on_the_results": {"notes": ["The shift to HSE06's gap, of 1.56 eV, is probably set by d or f levels. It would then be false for the other transitions, and this spectrum far from the real one.", "Every transition is moved up by 1.56 eV, which makes the least direct gap 2.39 eV, as in HSE06. The band gap in HSE06 is 2.27 eV, and without phonons nothing is absorbed between the two.", "The transition across r²SCAN's least direct gap, at a point near k = (0.49, 0.39, 0.49), is forbidden or nearly so: its Kane energy 2|p|²/m is under 0.01 eV. The first transition at that point whose mean Kane energy is 1 eV or more lies 2.46 eV higher.", "The polarisations' onsets lie close together: their spread, from where one reaches 1 per μm to where all do, is 0.07 eV.", "Up to 9 eV, the mean ε₂, smoothed, has peaks of 4.7 at 3.1 eV, 9.9 at 4.2 eV, 8.5 at 4.9 eV and 2.2 at 8.4 eV.", "The mean index rises by 0.4198 from 656 to 486 nm, for an Abbe number of 4.1, which doesn't count, since the crystal absorbs at or near those wavelengths.", "Sunlight (AM1.5G) offers 9.5 mA/cm² above the band gap of 2.27 eV, of which a film 500 nm thick on a mirror, with no reflection at its front, absorbs 6.8 by direct transitions. With only the radiative loss of a perfect absorber with that gap, a film's efficiency would be 12.3%. That is as uncertain as the absorption near the edge.", "The shift exceeds the gap that it corrects, so the strength of the absorption near the edge is uncertain.", "If this gap lies between the filled and the empty d levels of Cu, HSE06 may overstate it, since in pyrite it sets such levels over 1 eV farther apart than GW does (Zhang and Jiang, 2021, Front. Chem. 9, 747972). The onsets would then be too high, and the index too low.", "In hindsight, the test on AgO probably shows no error of HSE06's.", "The remaining notes are on the crystal's structure and ground state.", "The crystal lies 36 meV per atom above another structure of this formula, one from the Materials Project in space group Fd-3m."], "on_the_method": {"known_error": "In our test on pyrite, in which so large a shift was set by d levels, this method put the edge of absorption over 1 eV too high."}}, "run_times": {"this_property": ["HSE06 single point with band energies (14 atoms, 5×5×5 k-mesh, bands at 7 k-points): 24 s on 16 vCPUs (AMD EPYC).", "r²SCAN single point with independent-particle optics, 2 runs (14 atoms, 200 k-points): 16 s (1 k-point for the optics, 18 empty bands) and 3.6 min (37 empty bands) on 4 vCPUs (AMD EPYC).", "Together these used 22 vCPU-minutes."]}}